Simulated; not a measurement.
{"formula": "C10H13NO2S", "space_group": "P-1", "property": "relaxed structure and formation energy", "method": {"name": "r²SCAN+rVV10", "program": "dft", "known_error": "On molecular and organic crystals with hydrogen in our tests, none with a Hubbard U, it put 14 formation energies 0.1 eV per atom below their measured enthalpies, and made volumes 5% too small, on average. Its competing phases and elements may have used any of our builds. Put on one zero, their energies agreed within 0.13 meV per atom in nine of ten, but about one magnetic run in fifty ended in another state."}, "notes": ["The hull is built from a list of measured and predicted phases of these elements, in the same method. Most of those were relaxed by a learned potential and then loosely by DFT, which in a few left the potential's cell as it was.", "The formation energy leaves out zero-point energy, which matters with so much hydrogen, and in our tests those of compounds rich in N–H bonds lay 0.06 to 0.19 eV per atom below their measured enthalpies.", "The cohesive energy is relative to free atoms, and not to free molecules.", "An organic compound can lie far above the hull and still keep, since its bonds change only over high barriers.", "The groups are judged by their atoms' distances, and leave out bonds to metals.", "A label such as C1 counts that element's sites, in the structure's order.", "The formation energy is relative to graphite, H₂ molecules, O₂ molecules, N₂ molecules and orthorhombic S₈.", "Our list of phases has no other structure of this formula, so none was compared.", "In a crystal of molecules, the gap in r²SCAN+rVV10 was typically 35 to 45% narrower than by G₀W₀ in our tests."], "structure": {"cell": {"a": 7.239, "b": 8.222, "c": 9.335, "alpha": 87.37, "beta": 74.75, "gamma": 69.55}, "sites": [["C", "2i", 0.0801, 0.2259, 0.4397], ["C", "2i", 0.0908, 0.0817, 0.6679], ["C", "2i", 0.1086, 0.8096, 0.2655], ["C", "2i", 0.1188, 0.6626, 0.4962], ["C", "2i", 0.1858, 0.0986, 0.5208], ["C", "2i", 0.2117, 0.683, 0.3481], ["C", "2i", 0.2302, 0.5244, 0.5843], ["C", "2i", 0.2818, 0.4392, 0.9848], ["C", "2i", 0.3837, 0.157, 0.8457], ["C", "2i", 0.3681, 0.2671, 0.9744], ["H", "2i", 0.1221, 0.4835, 0.6697], ["H", "2i", 0.1548, 0.2409, 0.3254], ["H", "2i", 0.1318, 0.0997, 0.9806], ["H", "2i", 0.1813, 0.8228, 0.1501], ["H", "2i", 0.2163, 0.5122, 0.8995], ["H", "2i", 0.3297, 0.2391, 0.7586], ["H", "2i", 0.3156, 0.5749, 0.6402], ["H", "2i", 0.2749, 0.5133, 0.0802], ["H", "2i", 0.3381, 0.4114, 0.5133], ["H", "2i", 0.3411, 0.0144, 0.4714], ["H", "2i", 0.366, 0.5966, 0.2964], ["H", "2i", 0.4322, 0.1984, 0.0621], ["H", "2i", 0.5425, 0.0734, 0.7978], ["O", "2i", 0.0993, 0.84, 0.8608], ["O", "2i", 0.4254, 0.8319, 0.6822], ["N", "2i", 0.264, 0.0431, 0.8993], ["S", "2i", 0.228, 0.9309, 0.7765]], "relaxed_in": "r²SCAN+rVV10", "before_relaxation": {"source": "a measured one from the Crystallography Open Database", "space_group": "P-1", "cell": {"a": 7.554, "b": 8.259, "c": 9.715, "alpha": 85.94, "beta": 72.92, "gamma": 67.7}, "sites": [["C", "2i", 0.0869, 0.2125, 0.4472], ["C", "2i", 0.0966, 0.0803, 0.6729], ["C", "2i", 0.1007, 0.8096, 0.2653], ["C", "2i", 0.1092, 0.6743, 0.4928], ["C", "2i", 0.1909, 0.0909, 0.5291], ["C", "2i", 0.2011, 0.6895, 0.3484], ["C", "2i", 0.218, 0.5392, 0.5817], ["C", "2i", 0.2948, 0.4239, 0.9948], ["C", "2i", 0.3608, 0.1687, 0.8441], ["C", "2i", 0.3677, 0.259, 0.9684], ["H", "2i", 0.1212, 0.5109, 0.6614], ["H", "2i", 0.1509, 0.2187, 0.348], ["H", "2i", 0.153, 0.085, 0.968], ["H", "2i", 0.1655, 0.8173, 0.1666], ["H", "2i", 0.2289, 0.5005, 0.9322], ["H", "2i", 0.2923, 0.2565, 0.783], ["H", "2i", 0.2964, 0.5853, 0.6205], ["H", "2i", 0.3063, 0.4703, 0.077], ["H", "2i", 0.3076, 0.4331, 0.5212], ["H", "2i", 0.3258, 0.0156, 0.487], ["H", "2i", 0.3363, 0.6151, 0.3063], ["H", "2i", 0.4323, 0.1874, 0.0339], ["H", "2i", 0.4984, 0.1006, 0.7847], ["O", "2i", 0.11, 0.8424, 0.8644], ["O", "2i", 0.4258, 0.8351, 0.6909], ["N", "2i", 0.2532, 0.0508, 0.8966], ["S", "2i", 0.2303, 0.9341, 0.7809]]}}, "values": {"formation_energy_eV_per_atom": -0.168, "energy_above_hull_meV_per_atom": 207, "cohesive_energy_eV_per_atom": 4.65, "band_gap_eV": 4.18, "gap_is_direct": false, "least_direct_gap_eV": 4.26, "density_g_per_cm3": 1.4, "volume_Å3_per_atom": 9.29, "magnetic_order": "none", "covalent_groups_of_non_metals_per_formula_unit": {"C10H13NO2S": 1}, "dimensions_of_bonding": 0, "is_polar": false, "nearest_neighbours_Å": {"H–N": 1.02, "C–H": 1.08, "C–C": 1.33, "O–S": 1.44}, "neighbours": {"C1, C3, C5 and C6": "1 H at 1.08 to 1.09 Å and 2 C at 1.39 to 1.40 Å (C–C–C 119 to 121°)", "C2": "2 C at 1.39 Å (121° apart) and 1 S at 1.76 Å", "C4": "3 C (2 at 1.40 and 1 at 1.50 Å)", "C7": "3 H at 1.09 Å and 1 C at 1.50 Å", "C8": "2 H at 1.08 Å (117° apart) and 1 C at 1.33 Å", "C9": "2 H at 1.10 Å (108° apart), 1 N at 1.47 Å and 1 C at 1.49 Å (N–C–C 109°)", "C10": "1 H at 1.09 Å and 2 C at 1.33 and 1.49 Å (C–C–C 124°)", "H1, H2, H4, H5, H6, H7, H8, H9, H10, H11, H12 and H13": "1 C at 1.08 to 1.10 Å", "H3": "1 N at 1.02 Å, facing 1 O at 1.85 Å (N–H···O 169°)", "O1 and O2": "1 S at 1.44 to 1.45 Å", "N": "1 H at 1.02 Å, 1 C at 1.47 Å and 1 S at 1.63 Å (C–N–S 118°)", "S": "2 O at 1.44 and 1.45 Å (119° apart), 1 N at 1.63 Å and 1 C at 1.76 Å"}, "lowest_mixture_of_other_formulas": [{"formula": "C", "share_of_atoms": 0.324}, {"formula": "CH4", "space_group": "I-43m", "share_of_atoms": 0.232, "formation_energy_eV_per_atom": -0.258, "structure_is_from": "the Materials Project"}, {"formula": "H2O", "space_group": "R-3", "share_of_atoms": 0.222, "formation_energy_eV_per_atom": -1.067, "structure_is_from": "the Materials Project"}, {"formula": "(NH4)2S", "space_group": "Fm-3m", "share_of_atoms": 0.153, "formation_energy_eV_per_atom": -0.377, "structure_is_from": "OQMD"}, {"formula": "(NH4)2S5", "space_group": "P2_1/c", "share_of_atoms": 0.069, "formation_energy_eV_per_atom": -0.3, "structure_is_from": "the Materials Project"}], "energy_above_that_mixture_meV_per_atom": 207}, "measured": ["Measured at 173 K: a = 7.554 Å, b = 8.259 Å, c = 9.715 Å, α = 85.94°, β = 72.92° and γ = 67.70° (Patel et al., Acta Crystallographica E, 2018; COD 2242570). The relaxed volume is 6.3% smaller. In the measured cell, the relaxed fractional coordinates put every atom but H within 0.18 Å of its measured place, and every H within 0.38 Å. A measured place of H is often rough, above all where it was found with X-rays, which hardly see H and put it too near the atom that it is bonded to."], "notes_on_the_results": {"notes": ["DFT reaches this structure both by itself and after a learned potential has taken the relaxation's first steps. No distortion of lower symmetry was looked for, except any that an order of spins or orbitals brings, so the crystal may be unstable against one.", "Its volume ends 6% smaller than in the measured structure from which it began. The calculation leaves out thermal and zero-point expansion.", "The strongest bonds, judged by their lengths, form separate C₁₀H₁₃O₂NS groups, and the shortest contact between those is H–O at 1.85 Å. Between atoms other than H it is O–N at 2.86 Å.", "No moments survive from a start with parallel spins.", "The band gap is indirect, from the zone-boundary point k = (0.5, 0.5, 0.5) to the zone-boundary point k = (0.5, 0, 0). The least direct gap lies at a point near k = (0.52, 0.15, 0.03). Here k is in the reciprocal axes of the conventional cell."]}, "run_times": {"relaxation_and_ground_state": ["The learned potential PET-MAD, first guess at the structure, which DFT may not use (54 atoms): 32 s on 4 vCPUs (AMD EPYC).", "r²SCAN+rVV10 single point, 2 runs (54 atoms, 18 k-points, spin-polarised): 11 to 12 s each on 16 vCPUs (AMD EPYC).", "r²SCAN+rVV10 relaxation, 4 runs (54 atoms): from 11 s (24 k-points, 2 steps) to 36 s (18 k-points, 15 steps) on 16 vCPUs, summing to 91 s.", "r²SCAN+rVV10 single point with band energies, 2 runs (54 atoms, 24 k-points): 24 s (bands at 67 k-points) and 26 s (bands at 94 k-points) on 16 vCPUs (AMD EPYC).", "Together these used 46 vCPU-minutes."]}}